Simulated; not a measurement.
{"formula": "Tl3AsS4", "space_group": "Pnma", "property": "the gap in a hybrid whose exact exchange follows the crystal's screening at every distance", "method": {"name": "a range-separated dielectric-dependent hybrid, starting from the crystal as relaxed in r²SCAN+rVV10", "program": "dft", "run_in": "DD-RSH-CAM with spin–orbit coupling", "in_general": "DD-RSH-CAM (Chen et al., 2018, Phys. Rev. Materials 2, 073803) has full exact exchange at short range, and at long range a share 1/ε∞, by r²SCAN. Elements beyond Ni bring spin–orbit coupling, except beside some lanthanides. Zero-point motion is omitted. On 37 semiconductors without O or Cu, at measured cells, its mean error was 0.16 eV, and plain HSE06's 0.22. Many oxides' gaps are 0.5 to 1 eV too wide. The DFT code gives the permittivity, the screening and the levels. Our own scripts fit the range, and find the band edges, taking levels between the k-mesh's points from a like hybrid of shorter range."}, "structure": {"cell": {"a": 8.889, "b": 10.781, "c": 9.083}, "sites": [["Tl", "4c", 0.1121, 0.25, 0.1098], ["Tl", "8d", 0.0633, 0.5485, 0.3045], ["As", "4c", 0.2187, 0.25, 0.5271], ["S", "4c", 0.1936, 0.25, 0.7674], ["S", "4c", 0.494, 0.25, 0.0674], ["S", "8d", 0.1565, 0.5854, 0.9644]], "relaxed_in": "r²SCAN+rVV10", "starting_structure": "a measured one from the Crystallography Open Database"}, "values": {"band_gap_by_DD-RSH-CAM_in_eV": 2.36, "excess_of_the_least_direct_gap_over_the_band_gap_by_DD-RSH-CAM_in_eV": 0.03, "electronic_permittivity_by_r²SCAN": 6.96, "inverse_range_of_the_screening_in_Å⁻¹": 1.19}, "notes_on_the_results": {"notes": ["The DFT code calculated the crystal as relaxed in r²SCAN+rVV10, with no atom moved, and made its orbitals self-consistent in the dielectric-dependent hybrid DD-RSH-CAM. Here its share of exact exchange falls from 100% at short range to 14.4% at long range, and the rest is PBE's. The share is half way down when two electrons are 0.40 Å apart.", "The share at long range is the inverse of the electronic permittivity, which by perturbation theory in r²SCAN is 6.96, the mean of the principal values 6.76, 7.05 and 7.07.", "The inverse range, μ = 1.19 Å⁻¹, is fitted to the screening, as calculated at 1992 wavevectors in the random-phase approximation on r²SCAN's bands.", "Band gap in DD-RSH-CAM, with spin–orbit coupling: 2.36 eV, indirect, from the zone-boundary point k = (0, 0, 0.5) to a point near k = (0, 0, 0.22). At their nearest, the two edges' k-points lie 0.19 Å⁻¹ apart. The least direct gap is 2.38 eV, at a point near k = (0, 0, 0.22). Without the coupling the band gap is 2.44 eV. The change that the coupling makes was found on a coarser k-mesh. Here k is in the reciprocal axes of the conventional cell."]}, "run_times": {"this_calculation": ["r²SCAN DFPT permittivity and Born charges with their ground state (32 atoms, 3×3×3 k-mesh, further k-points of its own for the field's response): 83 s on 16 vCPUs (AMD EPYC).", "RPA@r²SCAN dielectric matrix at one q-point with its ground state (32 atoms, 1 k-point, 3,631 empty bands, 100 eV screening cutoff): 6.2 min on 16 vCPUs (AMD EPYC).", "DD-RSH-CAM single point, 2 runs (32 atoms): 1.8 min (4 k-points) and 2.4 min (12 k-points) on 32 vCPUs (Intel Xeon).", "DD-RSH-CAM's screened stand-in single point with band energies, 2 runs (32 atoms): 4.6 min (12 k-points, bands at 8 k-points) and 7.6 min (4 k-points, bands at 6 k-points) on 32 vCPUs.", "r²SCAN+SOC single point with band energies (32 atoms, 8 k-points, with a search for the band edges over many further k-points): 37 s on 16 vCPUs (AMD EPYC).", "DD-RSH-CAM+SOC single point (32 atoms, 4 k-points): 38 min on 32 vCPUs (Intel Xeon).", "DD-RSH-CAM's screened stand-in+SOC single point with band energies (32 atoms, 4 k-points, bands at 4 k-points): 2.3 h on 16 vCPUs (Intel Xeon).", "Together these used 68 vCPU-hours."]}}